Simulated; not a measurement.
{"formula": "K4Mg3Cl10", "space_group": "I4/mmm", "property": "spin–orbit splittings at the band edges", "method": {"name": "r²SCAN with spin–orbit coupling", "program": "dft", "known_error": "In our tests on 11 semiconductors with no atom heavier than tellurium, r²SCAN's split-off energies were typically 5% under the measured ones (in Carrier and Wei, arXiv:cond-mat/0403409), while its gaps are usually too narrow, and its spin splittings have had only one test against measurement (Sakano et al., arXiv:1205.3005)."}, "notes": ["The bands, and so the gap, were made self-consistent with spin–orbit coupling, with no atom moved.", "The crystal has an inversion, which with time reversal keeps every level twofold, so no band's spins are split.", "Coordinates of k are in the reciprocal axes of the conventional cell.", "The remaining notes are on the crystal's structure and ground state.", "The gap of a halide in r²SCAN+rVV10 is typically 25 to 35% too narrow, by our tests."], "structure": {"cell": {"a": 4.926, "c": 35.095}, "sites": [["K", "4e", 0, 0, 0.2992], ["K", "4e", 0, 0, 0.4312], ["Mg", "2a", 0, 0, 0], ["Mg", "4e", 0, 0, 0.1423], ["Cl", "4c", 0, 0.5, 0], ["Cl", "4e", 0, 0, 0.0704], ["Cl", "4e", 0, 0, 0.212], ["Cl", "8g", 0, 0.5, 0.1392]], "relaxed_in": "r²SCAN+rVV10", "starting_structure": "a calculated one from the Alexandria database"}, "values": {"r²SCAN_gap_without_the_coupling_eV": 5.57, "r²SCAN_gap_with_the_coupling_eV": 5.56, "valence_top_at": "zone-boundary point k = (0.5, 0.5, 0)", "conduction_bottom_at": "Γ", "valence_spin_splitting_meV": 0, "valence_spin_splitting_coefficient_α_eV_Å": 0, "conduction_spin_splitting_meV": 0, "conduction_spin_splitting_coefficient_α_eV_Å": 0}, "ground_state": {"method": "r²SCAN+rVV10", "program": "dft", "energy_above_hull_meV_per_atom": 18, "magnetic_order": "none"}, "notes_on_the_results": {"notes": ["Without the coupling, the valence edge at the zone-boundary point k = (0.5, 0.5, 0) has three levels within 59 meV. With it, the second pair of levels there lies 29 meV lower than the first, and the third 83 meV lower. The closest fit to one threefold level has a split-off energy of 52 meV. That doesn't count as a value, since without the coupling another level lies only 95 meV beyond them, and may be among those pairs.", "Without the coupling, the conduction edge isn't a threefold level that lies clear of the other bands, so it gets no split-off energy."]}, "run_times": {"this_property": ["r²SCAN single point, 2 runs (17 atoms): 8 s (25 k-points) and 11 s (128 k-points) on 4 vCPUs (AMD EPYC).", "r²SCAN single point with band energies (17 atoms, 25 k-points, bands at 31 k-points): 8 s on 16 vCPUs (AMD EPYC).", "r²SCAN single point with band energies (17 atoms, 25 k-points, bands at 11 k-points): 13 s on 4 vCPUs (AMD EPYC).", "r²SCAN+SOC single point with band energies (17 atoms, 25 k-points, with a search for the band edges over many further k-points): 12 s on 16 vCPUs (AMD EPYC).", "Together these used 7.5 vCPU-minutes."]}}